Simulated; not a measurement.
{"formula": "LiH2PO2", "space_group": "C2/m", "property": "refractive index and optical absorption", "method": {"name": "r²SCAN+rVV10 by independent particles, moved to HSE06's gap, without excitons, local fields, phonons or spin–orbit coupling", "program": "dft", "known_error": "In our tests on 54 crystals with direct gaps over 1.2 eV, it missed the refractive index measured below the gap by 3% on average, while Abbe numbers were about a quarter too high, and absorption near the edge was often only half the measured."}, "notes": ["Local fields would lower the index and the absorption most for light polarised perpendicular to its layers. In our tests on four layered semiconductors, that index less the one within the layers was 0.2 to 0.6 too high, so a large birefringence may be half the real one, and a small one many times too small or of the wrong sign.", "The onsets share the error of HSE06's gap. In our tests on 19 crystals other than halides to which it gave over 6 eV, HSE06 missed the measured gap, mostly an edge of absorption, by 0.65 eV on average, and was usually too narrow.", "Coordinates of k are in the reciprocal axes of the conventional cell.", "The remaining notes are on the crystal's structure and ground state.", "The gap in r²SCAN+rVV10 is typically 20 to 30% too narrow, by our tests."], "values": {"refractive_index_at_long_wavelengths": 1.51, "electronic_permittivity": 2.27, "refractive_index_at_589_nm": 1.52, "refractive_index_at_589_nm_by_polarisation": {"along b": 1.49, "nearly perpendicular to the ab plane": 1.52, "at 5° from a": 1.55}, "birefringence_at_long_wavelengths": 0.065, "birefringence_at_589_nm": 0.067, "abbe_number": 59, "onset_of_direct_absorption_at_1_per_μm_eV": 7.14, "onset_above_band_gap_eV": 0.39, "onset_of_direct_absorption_at_10_per_μm_eV": 7.51, "direct_absorption_at_589_nm_per_μm": 0, "efficiency_of_an_ideal_solar_cell_0.5_μm_thick_by_direct_absorption_percent": 0.0}, "structure": {"cell": {"a": 9.424, "b": 5.246, "c": 6.294, "beta": 110.16}, "sites": [["Li", "4g", 0, 0.2502, 0], ["H", "8j", 0.1462, 0.2115, 0.5696], ["P", "4i", 0.1872, 0, 0.7172], ["O", "4i", 0.0892, 0, 0.8628], ["O", "4i", 0.3567, 0, 0.8311]], "relaxed_in": "r²SCAN+rVV10", "starting_structure": "a measured one from the Crystallography Open Database"}, "ground_state": {"method": "r²SCAN+rVV10", "program": "dft", "energy_above_hull_meV_per_atom": 55, "magnetic_order": "none"}, "notes_on_the_results": {"notes": ["Every transition is moved up by 1.12 eV, which makes the least direct gap 6.82 eV, as in HSE06. The band gap in HSE06 is 6.74 eV, and without phonons nothing is absorbed between the two.", "The transition across r²SCAN+rVV10's least direct gap, at a point near k = (0.18, 0, 0.41), is weak: its Kane energy 2|p|²/m is 0.07 eV, as a mean over polarisations. The first transition at that point whose mean Kane energy is 1 eV or more lies 0.77 eV higher.", "Direct absorption that is under 1 per μm, but can still matter in a thick piece, begins at the least direct gap of 6.82 eV.", "Some polarisation reaches 1 per μm at 7.03 eV, and at 7.40 eV all of them do, a spread of 0.37 eV. The first polarisation lies along b and the last perpendicular to the bc plane, 90° apart.", "Up to 14 eV, the mean ε₂, smoothed, has a peak of 3.7 at 12.0 eV.", "The remaining notes are on the crystal's structure and ground state.", "Its volume ends 5% smaller than in the measured structure from which it began. The calculation leaves out thermal and zero-point expansion."]}, "run_times": {"this_property": ["HSE06 single point with band energies (12 atoms, 36 k-points, bands at 5 k-points): 12 s on 16 vCPUs (AMD EPYC).", "r²SCAN+rVV10 single point with independent-particle optics, 2 runs (12 atoms, 135 k-points): 13 s (1 k-point for the optics, 24 empty bands) and 2.5 min (36 empty bands) on 4 vCPUs (AMD EPYC).", "Together these used 14 vCPU-minutes."]}}